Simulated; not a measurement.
{"formula": "W2MoSe4S2", "space_group": "P3m1", "property": "second-order optical susceptibility", "method": {"name": "r²SCAN perturbation theory to third order, for the electrons at low frequency with the ions held, on the structure from r²SCAN+rVV10", "program": "The DFT code, with our own scripts for the figures over directions", "known_error": "In our tests on CdTe, ZnGeP₂, GaAs and ZnO, whose gaps in r²SCAN are under 1.5 eV, the largest entries were 1.2, 1.2, 1.35 and 3.2 times those measured with infrared light (ZnO's by Zu et al., arXiv:2304.14532), and a smaller entry was far rougher."}, "notes": ["The response has local fields but no excitons, and keeps r²SCAN's own gap, which is about 1.2 eV on its k-mesh, though a mesh can miss the band edges.", "d is half of χ⁽²⁾, in Voigt's notation with x along a and z along c. Symmetry, and Kleinman's at low frequency, gives the entries that aren't listed, and all change sign in the inverted crystal.", "A powder's d is Kurtz and Perry's root mean square over orientations, which ignores phase matching. The largest d is a size, without its sign.", "The values leave out spin–orbit coupling.", "The remaining notes are on the crystal's structure and ground state.", "With spin–orbit coupling a gap in r²SCAN+rVV10 is usually too narrow, so it needn't be nearer the real one than the gap without."], "caution": "The crystal's structure or ground state is in some doubt; see the notes after the results.", "structure": {"cell": {"a": 3.254, "c": 19.984}, "sites": [["W", "1a", 0, 0, 0], ["W", "1b", "1/3", "2/3", 0.32], ["Mo", "1a", 0, 0, 0.6505], ["Se", "1a", 0, 0, 0.2358], ["Se", "1a", 0, 0, 0.4042], ["Se", "1b", "1/3", "2/3", 0.5667], ["Se", "1b", "1/3", "2/3", 0.7344], ["S", "1b", "1/3", "2/3", 0.0768], ["S", "1b", "1/3", "2/3", 0.9232]], "relaxed_in": "r²SCAN+rVV10", "starting_structure": "a calculated one from the Alexandria database"}, "values": {"powder_d_pm_per_V": 5.1, "largest_d_with_pump_and_harmonic_polarised_alike_pm_per_V": 6.91, "light_polarised_for_that_d": "at θ = 77° from z and φ = 30° from x", "d_pm_per_V": {"d33": -6.27, "d22": -6.18, "d31": 1.98}, "refractive_indices_for_light_polarised": {"across c": 3.767, "along c": 2.316}, "miller_ratio_pm_per_V": 0.005}, "ground_state": {"method": "r²SCAN+rVV10", "program": "dft", "energy_above_hull_meV_per_atom": 21, "magnetic_order": "none"}, "notes_on_the_results": {"notes": ["Miller's ratio is the powder's d over the cube of the mean linear susceptibility. The run bounds its own numerical error at 0.04 pm/V in an entry of d.", "The remaining notes are on the crystal's structure and ground state.", "In a separate calculation of its elastic constants at 0 K, a strain lowered the structure's energy, so it came out mechanically unstable. These values are for it undistorted.", "At its size, the gap in r²SCAN+rVV10 is typically 20 to 40% too narrow, by our tests, and can be under half the real one."]}, "run_times": {"this_property": ["r²SCAN DFPT Raman tensors and χ⁽²⁾ with their ground state (9 atoms, 98 k-points, 588-point k-mesh for the density and further k-points of its own for the field's response): 5.4 min on 16 vCPUs (Intel Xeon)."]}}